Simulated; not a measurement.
{"formula": "NaPaSe2S", "space_group": "Cmcm", "property": "refractive index and optical absorption", "method": {"name": "r²SCAN+rVV10 by independent particles, moved to HSE06's gap, without excitons, local fields, phonons or spin–orbit coupling", "program": "dft", "known_error": "In our tests on 54 crystals with direct gaps over 1.2 eV, it missed the refractive index measured below the gap by 3% on average, while Abbe numbers were about a quarter too high, and absorption near the edge was often only half the measured."}, "notes": ["If p, d or f levels of Pa form a band edge, spin–orbit coupling mixes them, which can brighten a weak or forbidden transition, though not one that parity forbids. r²SCAN+rVV10 misplaces the f levels of Pa, so the transitions from or to them are unreliable.", "The onsets share the error of HSE06's gap. In our three tests on gaps that end in an empty f level, HSE06 without spin–orbit coupling lay 0 to 1.1 eV above the measured optical gap.", "Coordinates of k are in the reciprocal axes of the conventional cell.", "The remaining notes are on the crystal's structure and ground state.", "Few compounds of Pa have been made, so a missing competing phase is likelier than usual.", "The gap in r²SCAN+rVV10 is typically 20 to 30% too narrow, by our tests.", "With spin–orbit coupling a gap in r²SCAN+rVV10 is usually too narrow, so it needn't be nearer the real one than the gap without."], "caution": "Some of these results are doubtful; see the notes after them.", "structure": {"cell": {"a": 4.116, "b": 12.797, "c": 9.913}, "sites": [["Na", "4c", 0, 0.2734, 0.25], ["Pa", "4a", 0, 0, 0], ["Se", "8f", 0, 0.3647, 0.5652], ["S", "4c", 0, 0.9291, 0.25]], "relaxed_in": "r²SCAN+rVV10", "starting_structure": "a calculated one from the Alexandria database"}, "values": {"refractive_index_at_long_wavelengths": 2.66, "electronic_permittivity": 7.07, "refractive_index_at_589_nm": 3.09, "refractive_index_at_589_nm_by_polarisation": {"along a": 3.31, "along b": 2.77, "along c": 3.15}, "birefringence_at_long_wavelengths": 0.342, "birefringence_at_589_nm": 0.533, "abbe_number": null, "onset_of_direct_absorption_at_1_per_μm_eV": 2.37, "onset_above_band_gap_eV": 0.15, "onset_of_direct_absorption_at_10_per_μm_eV": 2.5, "direct_absorption_at_589_nm_per_μm": 0, "efficiency_of_an_ideal_solar_cell_0.5_μm_thick_by_direct_absorption_percent": 14.2}, "ground_state": {"method": "r²SCAN+rVV10", "program": "dft", "energy_above_hull_meV_per_atom": 42, "magnetic_order": "none"}, "notes_on_the_results": {"notes": ["Every transition is moved up by 0.74 eV, which makes the least direct gap 2.31 eV, as in HSE06. The band gap in HSE06 is 2.21 eV, and without phonons nothing is absorbed between the two.", "The transition across r²SCAN+rVV10's least direct gap, at a point near k = (0, 1, 0.37), is weak: its Kane energy 2|p|²/m is 0.03 eV, as a mean over polarisations (0.00 along a, 0.09 along b and 0.00 along c). The first transition at that point whose mean Kane energy is 1 eV or more lies 1.99 eV higher.", "The polarisations' onsets lie close together: their spread, from where one reaches 1 per μm to where all do, is 0.01 eV.", "Up to 9 eV, the mean ε₂, smoothed by 0.1 eV, has peaks of 7.4 at 2.9 eV, 7.3 at 4.2 eV and 7.7 at 5.4 eV.", "The mean index rises by 0.6656 from 656 to 486 nm, for an Abbe number of 3.1, which doesn't count, since the crystal absorbs at or near those wavelengths.", "Sunlight (AM1.5G) offers 10.4 mA/cm² above the band gap of 2.21 eV, of which a film 500 nm thick on a mirror, with no reflection at its front, absorbs 8.1 by direct transitions. With only the radiative loss of a perfect absorber with that gap, a film's efficiency would be 14.2%.", "Spin–orbit coupling, which is left out, narrows the least direct gap by 0.19 eV, and may move the onsets by as much."]}, "run_times": {"this_property": ["HSE06 single point with band energies (10 atoms, 81 k-points, bands at 8 k-points): 3.9 min on 16 vCPUs (Intel Xeon).", "r²SCAN+rVV10 single point with independent-particle optics (10 atoms, 80 k-points, 40-point k-mesh for the optics, 132 bands, k·p interpolation between the k-points): 1.8 min on 4 vCPUs (Intel Xeon).", "r²SCAN+rVV10 single point with independent-particle optics (10 atoms, 80 k-points, 1 k-point for the optics, 43 empty bands): 59 s on 4 vCPUs (Intel Xeon).", "Together these used 74 vCPU-minutes."]}}